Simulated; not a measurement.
{"formula": "CsHoCdTe3", "space_group": "Cmcm", "property": "point defect", "of": {"defect": "Te vacancy", "site": ["Te", "8f", 0, 0.3758, 0.5442]}, "method": {"name": "HSE06 supercell at one k-point, with the atoms held where r²SCAN+rVV10 left them after a search in PBEsol, and corrected for its size", "program": "VASP 6.6.1, with our DFT code for the band gap and the permittivities, and pydefect 0.10.1 for the correction", "known_error": "Seven anion vacancies' levels were 0.5 eV from measured ones on average."}, "notes": ["Charges from +2 to 0 were calculated, in a supercell of 48 atoms whose images lie 10.7 Å apart. There, at one mean-value k-point, away from Γ, VASP relaxed seven defect structures with PBEsol, and then, with r²SCAN+rVV10, the best at each charge that the defect held. A relaxation stops, often at its first step in the second functional, once it is predicted to gain under 4 meV more in the first or 8 meV in the second, and that gain is counted. One that runs out of steps may have up to 50 meV left. The size correction (after Kumagai and Oba) uses a static permittivity of 7.3 to 14.3 by axis. Of two sites it is on the one that is lowest at a charge of +2, by 0.47 eV in PBEsol. Its other charges were started only there, and on another site its levels may differ.", "The remaining notes are on the crystal's structure and ground state.", "Ho is calculated as trivalent, with its 4f electrons held in the core, so their moment and levels are left out. Its PAW file is pslibrary's, regenerated with an added f projector that was set by agreement with VASP.", "The gap in r²SCAN+rVV10 is typically 20 to 30% too narrow, by our tests.", "With spin–orbit coupling a gap in r²SCAN+rVV10 is usually too narrow, so it needn't be nearer the real one than the gap without.", "The ground state's values with spin–orbit coupling are our DFT code's without it, plus the changes that VASP finds in r²SCAN, since our DFT code can't add it with our PAW files that hold 4f electrons in the core."], "caution": "Some of these results are doubtful; see the notes after them.", "structure": {"cell": {"a": 4.476, "b": 16.729, "c": 11.731}, "sites": [["Cs", "4c", 0, 0.2512, 0.25], ["Ho", "4a", 0, 0, 0], ["Cd", "4c", 0, 0.5414, 0.25], ["Te", "4c", 0, 0.936, 0.25], ["Te", "8f", 0, 0.3758, 0.5442]], "relaxed_in": "r²SCAN+rVV10", "starting_structure": "a measured one from the Crystallography Open Database"}, "values": {"host_band_gap_eV": 2.19, "stable_charges": [2, 0], "further_charges_may_be_stable": true, "transition_levels": [{"charges": "+2/0", "above_valence_band_eV": 0.69, "below_conduction_band_eV": 1.5}]}, "ground_state": {"method": "r²SCAN+rVV10", "program": "our DFT code", "energy_above_hull_meV_per_atom": 0, "magnetic_order_without_4f_moments": "none"}, "notes_on_the_results": {"notes": ["VASP then ran HSE06 on three of the defect's structures and on the perfect cell, with the atoms held. Those are the states that were stable in r²SCAN or might become so, and the hybrid hasn't tested any other charge. The valence-band top is the perfect cell's highest level, moved by r²SCAN's step from its k-point to the true top, and the gap of 2.2 eV is HSE06's by our DFT code. These values leave out spin–orbit coupling, which narrows the ground state's gap by 0.25 eV. The 4f electrons of Ho are held in the core, so any band edge, level or trapping that they would bring is left out.", "As the Fermi level rises through the gap, the defect's charge seems to go from +2 to 0. (+2/0) lies 0.69 eV above the valence-band top and 1.50 eV below the conduction-band bottom. It takes more than one electron at once, but there the charge +1 lies 0.03 eV higher, so near that a negative U isn't shown. No negative state was found to be stable in the gap.", "Counting from the valence-band top, the study from r²SCAN+rVV10's energies, in the same gap, has (+2/+1) at 0.52 eV; (+1/0) at 0.54 eV.", "At a charge of +2, its nearest Cd (at first 2.78 Å away) moves about 0.8 Å outwards, and its 2 nearest Ho (at first 3.10 Å away) move about 0.45 Å outwards. At a charge of 0, its nearest Cd (at first 2.78 Å away) moves about 0.85 Å inwards, and its 2 nearest Ho (at first 3.10 Å away) move about 0.15 Å outwards.", "No run was made at a negative charge, since the search stops where PBEsol shows no level of the defect's own for more electrons, so such a state isn't ruled out.", "The study in r²SCAN has these doubts, which the hybrid hasn't tested. A separate search, for the crystal's doping limits, found this defect lower, with a formation energy at the valence-band top of 3.23 eV at a charge of −1 and 5.37 eV at −2, though perhaps on another site. So a stable charge or a level may be missing or wrong here.", "The remaining notes are on the crystal's structure and ground state.", "The ground state's band edges weren't searched for again with spin–orbit coupling, so its gap with that may be too wide."]}, "run_times": {"this_property": ["Our DFT code, r²SCAN single point, 2 runs (12 atoms): 14 s (24 k-points) and 29 s (120 k-points) on 4 vCPUs (Intel Xeon).", "Our DFT code, r²SCAN single point with band energies (12 atoms, 24 k-points, bands at 48 k-points): 6 s on 16 vCPUs (AMD EPYC).", "Our DFT code, r²SCAN single point with band energies, 2 runs (12 atoms): 20 s (24 k-points, bands at 8 k-points) and 31 s (81 k-points, bands at 4 k-points) on 4 vCPUs (Intel Xeon).", "Our DFT code, HSE06 single point with band energies (12 atoms, 24 k-points, bands at 1 k-point): 2.5 min on 16 vCPUs (AMD EPYC).", "Our DFT code, r²SCAN DFPT Γ-point phonons, permittivity and Born charges with their ground state (12 atoms, 48 k-points, 256-point k-mesh for the field's response in a reduced basis): 9.7 min on 16 vCPUs (AMD EPYC).", "pydefect, finite-size charge corrections, 9 runs: 1 to 3 s each on 4 vCPUs, summing to 22 s.", "Its runs, timed or not, include those on the perfect crystal, and the semilocal search for the defect's structures."]}}